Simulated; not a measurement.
{"formula": "Ba5SrS6", "space_group": "C2/m", "property": "band gap under pressure", "method": {"name": "r²SCAN+rVV10, from cells of slightly less and more volume with the shape and atoms relaxed, at 0 K", "program": "dft", "known_error": "In our tests of r²SCAN on nine mostly stiff crystals without moments, the gap's dE/d ln V was on average 1.0 eV from the measured one and its dE/dP 7 meV per GPa, though a soft crystal's error per GPa can be many times that."}, "notes": ["The remaining notes are on the crystal's structure and ground state.", "The gap in r²SCAN+rVV10 is typically 20 to 30% too narrow, by our tests."], "values": {"gap_slope_with_pressure_meV_per_GPa": -33.5, "gap_slope_with_log_volume_eV": 1.59, "least_direct_gap_slope_with_log_volume_eV": 2.21, "hydrostatic_bulk_modulus_GPa": 47.6}, "structure": {"cell": {"a": 7.757, "b": 13.432, "c": 7.753, "beta": 109.51}, "sites": [["Ba", "2a", 0, 0, 0], ["Ba", "4g", 0, 0.3328, 0], ["Ba", "4h", 0, 0.1666, 0.5], ["Sr", "2d", 0, 0.5, 0.5], ["S", "4i", 0.2572, 0, 0.7452], ["S", "8j", 0.2439, 0.3378, 0.7451]], "relaxed_in": "r²SCAN+rVV10", "starting_structure": "a calculated one from the Alexandria database"}, "ground_state": {"method": "r²SCAN+rVV10", "program": "dft", "energy_above_hull_meV_per_atom": 10, "band_gap_eV": 2.53, "magnetic_order": "none"}, "notes_on_the_results": {"notes": ["With 2% less and more volume (steps of 0.02 in ln V), and the shape and atoms relaxed, the pressure changes by +0.99 and −0.91 GPa, which is a bulk modulus of 47.6 GPa. Each 1% of volume changes a by 0.33%, b by 0.34% and c by 0.33%, and the angles too.", "The r²SCAN+rVV10 gap changes by −33 meV when squeezed and by +31 meV when stretched, so dE/d ln V is 1.59 eV and dE/dP is −33.5 meV per GPa.", "The least direct gap changes by −46 meV when squeezed and by +42 meV when stretched, so its dE/d ln V is 2.21 eV and its dE/dP is −46.5 meV per GPa."]}, "run_times": {"this_property": ["r²SCAN+rVV10 relaxation in a fixed cell, 7 runs (12 atoms, 5×5×5 k-mesh): from 11 s (1 step) to 21 s (3 steps) on 16 vCPUs (AMD EPYC), summing to 1.8 min.", "r²SCAN+rVV10 single point with band energies, 3 runs (12 atoms, 3×3×3 k-mesh): from 7 s to 14 s (both of those: bands at 44 k-points) on 16 vCPUs (AMD EPYC), summing to 30 s.", "Together these used 37 vCPU-minutes."]}}